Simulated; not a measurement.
{"formula": "Pb2(Se2)(SeH)2", "space_group": "P1", "property": "effective masses", "method": {"name": "r²SCAN+rVV10 without spin–orbit coupling or phonons, as the bare bands' conductivity masses, averaged over each edge's carriers at 300 K", "program": "The DFT code and BoltzTraP2 26.3.1", "known_error": "Without spin–orbit coupling, masses in compounds of Tl, Pb, Bi, Po or At can be far off, and in our tests on two lead chalcogenides were about four times the measured ones or more."}, "notes": ["A carrier's mass is the harmonic mean over directions.", "The distance to the next band is the least at one k-point, among the states within 0.1 eV of the edge.", "Spin–orbit coupling on its heavy atoms can change the masses markedly.", "Coordinates of k are in the reciprocal axes of the conventional cell.", "The remaining notes are on the crystal's structure and ground state.", "Without spin–orbit coupling, the gap in r²SCAN+rVV10 of a compound of Pb, Bi or Po can be far wider than the real one, as it is in PbTe and Bi₂Te₃.", "With spin–orbit coupling a gap in r²SCAN+rVV10 is usually too narrow, so it needn't be nearer the real one than the gap without."], "caution": "The crystal's structure or ground state is in some doubt; see the notes after the results.", "values": {"electron_mass_mₑ": 0.4, "electron_masses_by_direction_mₑ": {"along [1−10]": 0.26, "at 20° from the normal to the ab plane": 0.39, "at 26° from [110]": 0.83}, "electron_density_of_states_mass_mₑ": 0.64, "effective_density_of_conduction_states_at_300_K_per_cm3": 1.3e+19, "conduction_bottom_at": "near k = (0.49, −0.38, 0.04)", "distance_to_the_next_conduction_band_eV": 1.03, "hole_mass_mₑ": 0.52, "hole_masses_by_direction_mₑ": {"at 9° from [101]": 0.32, "at 23° from the normal to the bc plane": 0.58, "at 15° from the normal to the ac plane": 1.1}, "hole_density_of_states_mass_mₑ": 0.65, "effective_density_of_valence_states_at_300_K_per_cm3": 1.3e+19, "valence_top_at": "zone-boundary point k = (0.5, −0.5, 0)", "distance_to_the_next_valence_band_eV": 0.74}, "structure": {"cell": {"a": 4.312, "b": 6.003, "c": 7.959, "alpha": 102.81, "beta": 90.21, "gamma": 97.36}, "sites": [["Pb", "1a", 0, 0, 0], ["Pb", "1a", 0.0949, 0.3487, 0.5817], ["H", "1a", 0.4679, 0.537, 1.0328], ["H", "1a", 0.4979, 0.9366, 0.331], ["Se", "1a", 0.1326, 0.4892, 0.9828], ["Se", "1a", 0.4888, 1.0442, 0.7389], ["Se", "1a", 0.5051, 0.1573, 0.2742], ["Se", "1a", 0.5987, 0.698, 0.5506]], "relaxed_in": "r²SCAN+rVV10", "starting_structure": "a calculated one from the Alexandria database"}, "ground_state": {"method": "r²SCAN+rVV10", "program": "dft", "energy_above_hull_meV_per_atom": 54, "magnetic_order": "none"}, "notes_on_the_results": {"notes": ["The remaining notes are on the crystal's structure and ground state.", "The crystal's relaxation moved far from the starting structure."]}, "run_times": {"this_property": ["r²SCAN+rVV10 single point with band energies, 5 runs (8 atoms, 60 k-points): from 8 s (bands at 320 k-points) to 23 s (bands at 274 k-points) on 16 vCPUs, summing to 83 s.", "r²SCAN+rVV10 single point with band energies (8 atoms, 60 k-points, bands at 1 k-point): 5 s on 4 vCPUs (AMD EPYC).", "BoltzTraP2, band interpolation and Boltzmann transport (8 atoms, 2 bands, 655 irreducible k-points): 9 s on 4 vCPUs (Intel Xeon).", "Together these used 23 vCPU-minutes."]}}